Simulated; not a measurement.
{"formula": "Pt2GaBi", "space_group": "P2_1/m", "property": "Bader charges", "method": {"name": "r²SCAN, with Bader's analysis of the density", "program": "our DFT code", "known_error": "In our tests on over 100 crystals, our DFT code's and VASP's mean charges of an element differed by 0.01 e in the median, and by about 0.3 e at most, in perchlorates, where our DFT code's match a calculation with all the electrons."}, "notes": ["A Bader charge is not an oxidation state: in a salt it's usually smaller, and in an alloy it also counts how the atoms share the space.", "Our own script averages the atoms' charges, and gives any maximum of the density on a bond between two like atoms of a non-metal or metalloid to those atoms.", "Electrons between the atoms, as in an electride, count as an atom's unless the density has a maximum there.", "The values leave out spin–orbit coupling."], "values": {"mean_charges_e": {"Pt": -0.74, "Ga": 0.82, "Bi": 0.67}, "mean_basin_volumes_Å3": {"Pt": 21.2, "Ga": 12.5, "Bi": 23.0}}, "structure": {"cell": {"a": 4.124, "b": 5.561, "c": 6.836, "beta": 96.61}, "sites": [["Pt", "4f", 0.2061, 0.0039, 0.2028], ["Ga", "2e", 0.6799, 0.25, 0.0916], ["Bi", "2e", 0.2599, 0.25, 0.587]], "relaxed_in": "r²SCAN", "starting_structure": "a calculated one from the Alexandria database"}, "ground_state": {"method": "r²SCAN", "program": "our DFT code", "energy_above_hull_meV_per_atom": 30, "magnetic_order": "none"}, "run_times": {"this_property": ["Our DFT code, r²SCAN single point with Bader charges (8 atoms, 576 k-points): 14 s on 16 vCPUs (AMD EPYC)."]}}